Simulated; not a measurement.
{"formula": "Ca4RhZn3", "space_group": "Pmm2", "property": "relaxed structure and formation energy", "method": {"name": "r²SCAN", "program": "dft", "known_error": "On alloys and other crystals with few anions or none in our tests, it missed measured formation enthalpies by 0.05 eV per atom and volumes by 1.5% on average. Its competing phases and elements may have used any of our builds. Put on one zero, their energies agreed within 0.13 meV per atom in nine of ten, but about one magnetic run in fifty ended in another state."}, "notes": ["A learned potential took the relaxation's first steps, and DFT finished it. No distortion of lower symmetry was looked for, except any that an order of spins or orbitals brings, so the crystal may be unstable against one.", "The hull is built from a list of measured and predicted phases of these elements, in the same method. Most of those were relaxed by a learned potential and then loosely by DFT, which in a few left the potential's cell as it was.", "In our tests the cohesive energies of 22 transition metals missed by 0.4 eV per atom on average, and a compound carries its elements' errors in proportion.", "The states at the Fermi level are averaged over about 0.1 eV.", "A label such as Ca1 counts that element's sites, in the structure's order.", "The formation energy is relative to fcc Ca, fcc Rh and hcp Zn.", "Our list of phases has no other structure of this formula, so none was compared."], "values": {"formation_energy_eV_per_atom": -0.326, "energy_above_hull_meV_per_atom": 21, "cohesive_energy_eV_per_atom": 2.6, "band_gap_eV": 0.0, "states_at_fermi_level_per_eV_per_atom": 0.57, "unenhanced_sommerfeld_coefficient_mJ_per_K2_per_mol_of_atoms": 1.33, "density_g_per_cm3": 3.8, "volume_Å3_per_atom": 25.08, "magnetic_order": "none", "dimensions_of_bonding": 3, "is_polar": true, "nearest_neighbours_Å": {"Rh–Zn": 2.5, "Zn–Zn": 2.54, "Ca–Rh": 2.95, "Ca–Zn": 3.03}, "neighbours": {"Ca1": "1 Rh at 3.11 Å, 6 Zn (4 at 3.20 and 2 at 3.23 Å) and 4 Ca at 3.74 Å", "Ca2": "7 Zn (2 at 3.14, 4 at 3.16 and 1 at 3.27 Å) and 6 Ca (4 at 3.91 and 2 at 4.02 Å)", "Ca3": "2 Rh at 2.95 Å, 5 Zn (4 at 3.11 and 1 at 3.44 Å) and 6 Ca (2 at 3.65 and 4 at 3.91 Å)", "Ca4": "3 Zn (2 at 3.03 and 1 at 3.30 Å), 4 Rh at 3.14 Å and 6 Ca (2 at 3.65 and 4 at 3.74 Å)", "Rh": "2 Zn at 2.50 Å (118° apart) and 7 Ca (2 at 2.95, 1 at 3.11 and 4 at 3.14 Å)", "Zn1": "2 Rh at 2.50 Å (118° apart) and 7 Ca (2 at 3.03, 4 at 3.11 and 1 at 3.27 Å)", "Zn2 and Zn3": "2 Zn at 2.54 Å (115° apart) and 7 Ca at 3.14 to 3.44 Å"}, "lowest_mixture_of_other_formulas": [{"formula": "Ca3RhZn2", "space_group": "Pnma", "share_of_atoms": 0.75, "formation_energy_eV_per_atom": -0.379, "structure_is_from": "Alexandria"}, {"formula": "CaZn", "space_group": "Pnma", "share_of_atoms": 0.25, "formation_energy_eV_per_atom": -0.252, "structure_is_by_analogy": true}], "energy_above_that_mixture_meV_per_atom": 21}, "structure": {"cell": {"a": 4.229, "b": 4.288, "c": 11.064}, "sites": [["Ca", "1a", 0, 0, 0], ["Ca", "1b", 0, 0.5, 0.3068], ["Ca", "1c", 0.5, 0, 0.5324], ["Ca", "1d", 0.5, 0.5, 0.7994], ["Rh", "1a", 0, 0, 0.7187], ["Zn", "1b", 0, 0.5, 0.6028], ["Zn", "1c", 0.5, 0, 0.2211], ["Zn", "1d", 0.5, 0.5, 0.0973]], "relaxed_in": "r²SCAN", "before_relaxation": {"source": "a calculated one from the Alexandria database", "space_group": "Pmm2", "cell": {"a": 4.17, "b": 4.393, "c": 11.084}, "sites": [["Ca", "1a", 0, 0, 0], ["Ca", "1b", 0, 0.5, 0.3071], ["Ca", "1c", 0.5, 0, 0.5316], ["Ca", "1d", 0.5, 0.5, 0.801], ["Rh", "1a", 0, 0, 0.7205], ["Zn", "1b", 0, 0.5, 0.6021], ["Zn", "1c", 0.5, 0, 0.224], ["Zn", "1d", 0.5, 0.5, 0.0961]]}}, "notes_on_the_results": {"notes": ["The relaxed crystal is itself among the listed phases, one from Alexandria.", "No lower state came from starting with parallel spins. The first, coarse run had moments, which died in the relaxation."]}, "run_times": {"relaxation_and_ground_state": ["The learned potential PET-MAD, first guess at the structure, which DFT may not use (8 atoms): 13 s on 4 vCPUs (Intel Xeon).", "r²SCAN single point, 5 runs (8 atoms): from 13 s (168 k-points, light settings) to 39 s (168 k-points, spin-polarised, light settings) on 4 vCPUs (AMD EPYC), summing to 2.3 min.", "r²SCAN relaxation, 3 runs (8 atoms): from 21 s (432 k-points, 5 steps) to 34 s (196 k-points, spin-polarised, 6 steps) on 16 vCPUs (AMD EPYC), summing to 83 s.", "r²SCAN single point with band energies (8 atoms, 240 k-points, bands at 207 k-points): 14 s on 16 vCPUs (AMD EPYC).", "Together these used 36 vCPU-minutes."]}}